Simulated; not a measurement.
{"material": "amorphous SiO₂/largely crystalline HfO₂ with an oxide layer of Ag", "family": "dipole layers between amorphous silica and largely crystalline hafnia", "design": {"dopant": "Ag", "codopant": null, "share": 50}, "added_cations_1e14_per_cm2": {"Ag": 7.26}, "method": "Learned potentials made this structure. NEP89 quenched the two films, and PET-MAD relaxed them, and then, with every mass set to 25 u, melted the middle of the stack at 5000 K, held it at 3200 K for 4.5 ps, cooled it to 1400 K in 9 ps and then to 100 K, and relaxed it. r²SCAN at 500 eV (PAW, Γ point, dipole correction) then relaxed it for up to 12 steps, towards 0.12 eV/Å. Atoms tagged 0 stayed where the potentials put them, and those tagged 2 moved as one body. The undoped stacks' and crystalline oxides' values were calculated beforehand in the DFT code, with the same PAW files. A threshold shift is the vacuum step of a blank, which is the same stack with a layer of HfO₂, less this stack's.", "check_against_measurements": "This method missed its check: for six elements, differences between mean shifts were 0.32 V off, where 0.25 was allowed and predicting no change gives 0.44. That supports a large change's direction, and not its size. The other quantities are unchecked. No measured shift was compared for Ag.", "limits": "There is no silicon channel, gate metal or fixed charge, and the layer was put at the interface by hand. The potentials have no explicit long-range electrostatics. PET-MAD's energies favour large dipoles more than r²SCAN's do, so it probably exaggerates differences between layers. The slab's free faces can set its gap. The melt's height is fixed by an assumed volume for each oxide, which the added thickness mostly repeats.", "note": "This is one small glass. Its step scatters from glass to glass by 0.6 to 1.2 V, depending on the layer, so only the mean of many is a prediction. A state's shares are as the DFT code divides it among the atoms, and another division would give other shares.", "zero_of_the_shifts": "The blank only adds HfO₂ to HfO₂, which should shift nothing, yet its vacuum step lies 0.26 ± 0.05 V from that of the stack with no layer, for an unknown cause. So the zero of these shifts is unsure by about that much, and those from the blank were mostly more negative than the measured ones.", "threshold_shift_of_all_cells_V": {"mean": -0.943, "standard_error": 0.082, "cells": 121, "mean_from_the_stack_with_no_layer": -0.669}, "r2SCAN": {"vacuum_step_hafnia_less_silica_eV": -1.756, "slab_gap_eV": 2.37, "highest_filled_state_shares": {"O": 0.35, "Si": 0.02, "Hf": 0.0, "Ag": 0.63}, "lowest_empty_state_shares": {"O": 0.44, "Si": 0.03, "Hf": 0.07, "Ag": 0.46}, "threshold_shift_V": 0.112, "largest_force_left_eV_per_angstrom": 0.1, "dopants": {"Ag": {"effective_coordination_number": 2.5, "oxygen_bond_angstrom": 2.233, "share_of_its_oxygens_on_Si": 0.47, "share_of_its_oxygens_on_Hf": 0.67}}, "Si_O_Si_bridges": 44, "oxygens_on_one_Si": 8, "O_O_bonds": 0}, "structure_from_the_learned_potentials": {"cell_angstrom": [10.5, 10.5, 28.0], "elements": "O Si Si O O Si Si O O Si O O Si O O O O O Si O O O O O O O O O Si O O Si O O O Si Si O O O Si O O O Si O O Si O O Si Si Si O Si O O O O Si O O Si Si Si O Si Si O O O O O O Hf O Hf Hf O O O O Hf Hf O Hf O O O O O O Hf Hf O O Hf Hf O O Hf O O Hf Hf O O O O Hf Hf O O Hf O O Hf O O O O O Hf O O Hf O Hf O Hf O O O O Hf O O O Hf O O O O Hf Ag O Ag Ag Ag O O Ag Ag O Ag Ag", "tags": "011101000001011010001111010101010000000011110111101000111001010111011001112211222121221112221211221122122221111211211122121212111222221211221121111111111111", "positions_angstrom": [[0.079, 10.281, 7.398], [6.533, 2.623, 13.111], [7.386, 5.479, 9.925], [0.95, 3.894, 9.605], [1.404, 2.57, 7.194], [6.834, 3.508, 8.774], [5.028, 10.358, 6.762], [2.867, 2.865, 5.084], [10.083, 4.404, 7.418], [9.795, 4.608, 5.806], [2.537, 8.238, 8.166], [7.982, 3.924, 9.903], [1.362, 2.436, 5.573], [9.708, 8.01, 12.039], [6.323, 10.385, 10.645], [9.0, 10.304, 5.239], [8.588, 6.506, 10.196], [5.268, 10.115, 8.341], [1.043, 3.939, 7.994], [8.203, 4.44, 5.455], [0.609, 8.94, 9.781], [6.148, 5.87, 10.905], [2.391, 4.599, 11.652], [2.166, 0.572, 10.403], [4.459, 1.349, 6.459], [0.55, 10.138, 12.2], [0.972, 0.906, 5.182], [5.935, 7.926, 9.424], [0.024, 10.211, 5.76], [3.275, 6.922, 15.77], [4.045, 9.175, 6.229], [6.292, 1.478, 11.006], [6.815, 3.069, 7.238], [0.403, 8.743, 5.239], [2.076, 5.134, 7.599], [9.358, 0.05, 8.45], [3.682, 5.298, 7.821], [0.218, 3.483, 5.046], [10.279, 6.094, 5.356], [7.656, 1.917, 5.119], [4.982, 6.795, 10.212], [6.374, 4.205, 12.873], [8.103, 6.206, 12.781], [10.4, 5.395, 11.702], [0.621, 7.326, 5.979], [4.059, 5.707, 9.353], [5.235, 1.89, 12.248], [6.491, 9.445, 9.275], [8.111, 9.444, 8.935], [2.228, 7.192, 5.769], [10.226, 9.056, 13.168], [4.264, 2.882, 5.93], [7.805, 0.562, 5.984], [8.265, 0.832, 7.529], [0.731, 10.368, 10.577], [6.04, 2.338, 9.63], [6.552, 5.148, 8.536], [6.435, 10.212, 5.98], [4.238, 3.925, 7.187], [6.961, 5.503, 13.66], [4.31, 6.599, 7.068], [1.328, 6.484, 9.863], [3.308, 7.849, 6.778], [1.19, 5.105, 10.734], [1.148, 7.731, 8.863], [9.994, 0.675, 9.805], [7.058, 3.302, 5.667], [9.244, 6.524, 11.701], [4.12, 7.554, 11.308], [5.545, 3.432, 5.05], [0.199, 7.421, 7.564], [7.554, 1.914, 11.988], [5.657, 6.412, 13.995], [9.611, 8.992, 17.162], [4.184, 3.74, 21.428], [0.302, 3.743, 22.903], [5.837, 8.934, 18.892], [8.528, 7.293, 17.084], [5.599, 5.495, 20.946], [3.07, 5.49, 21.14], [2.744, 0.239, 22.951], [4.815, 9.047, 17.175], [6.848, 1.989, 22.529], [1.545, 7.86, 15.979], [8.321, 5.49, 21.141], [6.848, 8.988, 22.529], [1.879, 8.498, 17.97], [9.574, 0.435, 19.364], [5.695, 4.99, 16.946], [7.993, 7.238, 22.953], [5.553, 3.743, 22.901], [5.597, 1.993, 20.943], [10.356, 5.36, 18.567], [1.599, 8.987, 22.53], [2.363, 9.74, 15.731], [9.456, 2.087, 17.326], [1.598, 5.489, 22.531], [4.185, 7.24, 21.43], [6.909, 3.559, 18.949], [7.087, 7.318, 18.576], [1.598, 1.989, 22.529], [0.303, 0.243, 22.902], [4.296, 0.15, 19.3], [9.436, 3.74, 21.429], [9.435, 7.241, 21.429], [0.302, 7.244, 22.905], [0.348, 1.994, 20.945], [1.323, 3.972, 18.201], [6.85, 0.224, 18.978], [5.151, 7.812, 15.39], [5.834, 5.488, 18.896], [3.071, 8.989, 21.141], [9.055, 9.811, 13.948], [7.248, 3.871, 16.5], [7.994, 0.238, 22.951], [9.547, 3.553, 19.386], [8.045, 1.818, 18.788], [4.364, 3.867, 19.254], [2.743, 7.237, 22.953], [3.07, 1.992, 21.14], [7.733, 5.033, 14.996], [8.32, 8.99, 21.141], [3.119, 10.286, 17.457], [2.744, 3.739, 22.954], [9.81, 7.269, 19.246], [9.434, 0.241, 21.428], [6.614, 1.983, 17.191], [5.106, 2.043, 18.65], [3.822, 1.648, 17.208], [4.184, 0.24, 21.428], [5.552, 0.244, 22.902], [0.349, 5.494, 20.946], [8.32, 1.991, 21.139], [5.552, 7.243, 22.904], [0.215, 9.192, 18.792], [0.349, 8.993, 20.945], [1.46, 0.474, 18.462], [4.634, 7.146, 19.308], [6.849, 5.489, 22.53], [5.599, 8.993, 20.946], [4.972, 9.337, 14.225], [7.105, 7.834, 15.899], [7.994, 3.739, 22.953], [0.514, 2.212, 18.708], [6.987, 9.592, 13.359], [8.567, 5.214, 17.561], [3.836, 5.687, 12.822], [5.793, 0.553, 15.483], [2.716, 2.478, 11.285], [0.192, 6.49, 16.853], [0.703, 8.253, 14.193], [2.878, 9.846, 13.455], [3.454, 9.442, 10.792], [6.814, 2.451, 14.682], [9.162, 0.576, 15.705], [3.067, 5.144, 17.277]]}, "structure_after_r2SCAN": {"cell_angstrom": [10.5, 10.5, 28.0], "elements": "O Si Si O O Si Si O O Si O O Si O O O O O Si O O O O O O O O O Si O O Si O O O Si Si O O O Si O O O Si O O Si O O Si Si Si O Si O O O O Si O O Si Si Si O Si Si O O O O O O Hf O Hf Hf O O O O Hf Hf O Hf O O O O O O Hf Hf O O Hf Hf O O Hf O O Hf Hf O O O O Hf Hf O O Hf O O Hf O O O O O Hf O O Hf O Hf O Hf O O O O Hf O O O Hf O O O O Hf Ag O Ag Ag Ag O O Ag Ag O Ag Ag", "tags": "011101000001011010001111010101010000000011110111101000111001010111011001112211222121221112221211221122122221111211211122121212111222221211221121111111111111", "positions_angstrom": [[0.079, 10.281, 7.398], [6.728, 2.613, 12.972], [7.263, 5.433, 9.91], [0.902, 3.904, 9.599], [1.404, 2.57, 7.194], [6.771, 3.466, 8.769], [5.028, 10.358, 6.762], [2.867, 2.865, 5.084], [10.083, 4.404, 7.418], [9.795, 4.608, 5.806], [2.537, 8.238, 8.166], [7.905, 3.901, 9.893], [1.362, 2.436, 5.573], [9.621, 8.088, 11.682], [6.294, 10.329, 10.644], [9.0, 10.304, 5.239], [8.454, 6.476, 10.106], [5.268, 10.115, 8.341], [1.043, 3.939, 7.994], [8.203, 4.44, 5.455], [0.631, 8.995, 9.716], [6.064, 5.854, 10.923], [2.248, 4.595, 11.675], [2.144, 0.622, 10.379], [4.459, 1.349, 6.459], [0.527, 10.113, 12.161], [0.972, 0.906, 5.182], [5.909, 7.901, 9.413], [0.024, 10.211, 5.76], [2.985, 6.622, 15.417], [4.045, 9.175, 6.229], [6.32, 1.424, 10.958], [6.815, 3.069, 7.238], [0.403, 8.743, 5.239], [2.076, 5.134, 7.599], [9.358, 0.05, 8.45], [3.682, 5.298, 7.821], [0.218, 3.483, 5.046], [10.279, 6.094, 5.356], [7.656, 1.917, 5.119], [4.923, 6.806, 10.217], [6.752, 4.198, 12.762], [8.081, 6.432, 12.799], [10.262, 5.41, 11.638], [0.621, 7.326, 5.979], [3.997, 5.718, 9.364], [5.35, 1.945, 12.223], [6.481, 9.414, 9.259], [8.103, 9.44, 8.933], [2.228, 7.192, 5.769], [10.083, 8.98, 12.951], [4.264, 2.882, 5.93], [7.805, 0.562, 5.984], [8.265, 0.832, 7.529], [0.724, 10.396, 10.54], [6.008, 2.26, 9.584], [6.414, 5.087, 8.545], [6.435, 10.212, 5.98], [4.238, 3.925, 7.187], [6.982, 5.561, 13.599], [4.31, 6.599, 7.068], [1.279, 6.508, 9.874], [3.308, 7.849, 6.778], [1.088, 5.121, 10.719], [1.145, 7.742, 8.854], [9.976, 0.699, 9.798], [7.058, 3.302, 5.667], [9.144, 6.575, 11.58], [4.068, 7.578, 11.301], [5.545, 3.432, 5.05], [0.199, 7.421, 7.564], [7.659, 1.836, 11.843], [5.545, 6.274, 13.82], [9.365, 8.457, 16.777], [3.885, 3.326, 21.12], [0.003, 3.329, 22.595], [5.556, 8.509, 18.566], [8.156, 6.809, 16.632], [5.3, 5.081, 20.638], [2.77, 5.076, 20.832], [2.445, -0.175, 22.643], [4.438, 8.673, 16.935], [6.548, 1.575, 22.221], [1.224, 7.493, 15.697], [8.022, 5.076, 20.833], [6.549, 8.575, 22.221], [1.56, 8.106, 17.683], [9.229, 0.002, 19.046], [5.418, 4.586, 16.646], [7.694, 6.824, 22.645], [5.254, 3.329, 22.593], [5.298, 1.579, 20.635], [10.093, 4.993, 18.279], [1.3, 8.574, 22.222], [2.082, 9.377, 15.472], [9.145, 1.746, 17.04], [1.299, 5.075, 22.223], [3.886, 6.826, 21.122], [6.641, 3.174, 18.612], [6.772, 6.875, 18.238], [1.299, 1.575, 22.221], [0.003, -0.171, 22.594], [3.979, -0.246, 19.013], [9.136, 3.326, 21.121], [9.135, 6.828, 21.121], [0.003, 6.83, 22.597], [0.048, 1.58, 20.637], [1.061, 3.571, 17.917], [6.514, -0.168, 18.649], [4.795, 7.681, 15.104], [5.513, 5.109, 18.597], [2.772, 8.575, 20.833], [8.85, 9.717, 13.64], [7.048, 3.562, 16.304], [7.695, -0.175, 22.644], [9.275, 3.135, 19.098], [7.745, 1.4, 18.487], [4.082, 3.454, 18.967], [2.444, 6.823, 22.645], [2.771, 1.578, 20.832], [7.641, 5.232, 15.066], [8.021, 8.577, 20.833], [2.767, 9.914, 17.224], [2.445, 3.325, 22.646], [9.519, 6.869, 18.968], [9.135, -0.173, 21.12], [6.308, 1.632, 16.874], [4.8, 1.638, 18.34], [3.468, 1.28, 16.95], [3.884, -0.173, 21.12], [5.253, -0.17, 22.594], [0.05, 5.08, 20.638], [8.021, 1.577, 20.831], [5.252, 6.829, 22.596], [-0.146, 8.763, 18.455], [0.05, 8.579, 20.637], [1.092, 0.066, 18.18], [4.326, 6.745, 19.003], [6.55, 5.075, 22.222], [5.3, 8.579, 20.638], [4.727, 9.247, 13.972], [6.709, 7.76, 15.745], [7.695, 3.325, 22.645], [0.234, 1.846, 18.417], [6.798, 9.305, 13.136], [8.285, 4.828, 17.414], [3.727, 5.59, 12.79], [5.683, 0.326, 15.195], [2.602, 2.496, 11.299], [-0.041, 6.021, 16.556], [0.379, 7.989, 13.951], [2.665, 9.994, 13.328], [3.46, 9.489, 10.763], [6.971, 2.407, 14.541], [8.944, 0.33, 15.421], [2.801, 4.701, 16.84]]}, "run_times": ["melt and quench of 2 cells with the learned potential PET-MAD, 64 runs (156 atoms): 2,082 to 5,046 s each on 4 vCPUs (AMD EPYC, Intel Xeon).", "r²SCAN relaxation, 124 runs (156 atoms): 103 to 966 s each on 16 vCPUs (AMD EPYC, Intel Xeon).", "HSE06 single point, 4 runs (156 atoms): 426 to 676 s each on 16 vCPUs (AMD EPYC, Intel Xeon)."]}